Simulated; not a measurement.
{"formula": "GdCuPb", "space_group": "P6_3mc", "property": "plasma frequency and Fermi velocity", "method": {"name": "r²SCAN", "program": "The DFT code and BoltzTraP2 26.3.1", "known_error": "In our tests on 28 metals, its plasma frequencies missed the measured ones by 13% in the median and were mostly too high, most of all in the magnets Fe and FeSn, at 1.7 and 2.6 times the measured."}, "notes": ["BoltzTraP2 interpolated the bands from 899 irreducible k-points. The sums over the Fermi surface are at 300 K, without spin–orbit coupling, averaged over magnetic domains. The plasma frequency is Drude's, unscreened. All electrons are taken to have one mean free path λ, which isn't calculated. Correlations that make electrons heavier are left out.", "These are the figures of the magnetic order that is given, and can change much with that order.", "The remaining notes are on the crystal's structure and ground state.", "r²SCAN can choose the wrong magnetic order in a metal."], "caution": "The crystal's structure or ground state is in some doubt; see the notes after the results.", "structure": {"cell": {"a": 4.608, "c": 7.45}, "sites": [["Gd", "2a", 0, 0, 0], ["Cu", "2b", "1/3", "2/3", 0.1755], ["Pb", "2b", "1/3", "2/3", 0.7694]], "relaxed_in": "r²SCAN", "starting_structure": "a calculated one from the Open Quantum Materials Database"}, "values": {"plasma_frequency_eV": 1.66, "rms_fermi_velocity_1e5_m_per_s": 4.68, "resistivity_times_mean_free_path_1e-16_ohm_m2": 98.1, "lowest_plasma_frequency_eV": 1.28, "highest_plasma_frequency_eV": 1.83, "resistivity_times_mean_free_path_along_best_axis_1e-16_ohm_m2": 87.6, "resistivity_times_mean_free_path_along_worst_axis_1e-16_ohm_m2": 129}, "ground_state": {"method": "r²SCAN", "program": "dft", "energy_above_hull_meV_per_atom": 19, "magnetic_order": "antiferromagnetic"}, "notes_on_the_results": {"notes": ["The plasma frequency is 1.83 eV in the ab plane and 1.28 along c, with a root mean square of 1.66. On their own k-mesh, these sums have 0.11 states per eV and atom at the Fermi level.", "The resistivity times λ is 87.6 × 10⁻¹⁶ Ω m² in the ab plane and 129 along c, with a harmonic mean of 98.1.", "The remaining notes are on the crystal's structure and ground state.", "The crystal lies 19 meV per atom above another structure of this formula, one built by analogy with a form of GdAuPb, in space group F-43m.", "A non-collinear magnetic order, of which none was calculated, is likely to be lower."]}, "run_times": {"this_property": ["r²SCAN single point with band energies, 8 runs (12 atoms, 504 k-points, spin-polarised): from 51 s (bands at 60 k-points) to 4.4 min (bands at 320 k-points) on 16 vCPUs, summing to 17 min.", "BoltzTraP2, band interpolation and Boltzmann transport, 4 runs (12 atoms, 10 bands): from 5 s (60 irreducible k-points) to 11 s (899 irreducible k-points) on 4 vCPUs (AMD EPYC), summing to 27 s.", "Together these used 4.4 vCPU-hours."]}}